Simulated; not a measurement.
{"series": "Capture at the levels of Mg_Ga–P_N in wurtzite GaN", "what_changes": "the charge", "about": "These values are gathered from the members' own records, and the series may have further members that aren't given here. A pair of members is compared in the methods that have both. The methods disagree on it if two put it in opposite orders, each by more than any stated margin, and it's otherwise too close to tell if one is within that margin. Signs are counted likewise. A percentage is null where the mean size is within the margin. Agreement between methods doesn't show that they're right.", "quantities": [{"quantity": "the level above the valence band, in eV", "methods_and_checks": ["DFT, in supercells of 120 to 224 sites, with the screened hybrid HSE06, r²SCAN with 1/ε∞ of exact exchange (DD-r²SCAN), the middle-range hybrid HISS and plain r²SCAN. Each has its own band edges and its own curves, along the line between the two charges' minima. A small v is a vacancy. HSE06's levels passed their lab check, missing 55 measured ones, mostly in Si, Ge and GaN, by 0.13 eV on average (10% of the gap), while HISS's and r²SCAN's failed it. HSE06's differences within a host missed by 0.14 eV, nearly their own mean size, its only three in oxides were about 0.4 eV too shallow, and no gate oxide or silicon nitride was checked."], "members": [{"member": "(+2/+1)", "note": "+2 is never the stable charge. +1 is never the stable charge. Its own record has further notes. It's outside the gap in r²SCAN.", "HSE06": 0.47, "DD-r²SCAN": 0.56, "HISS": 0.92}, {"member": "(+1/0)", "note": "+1 is never the stable charge. It's outside the gap in r²SCAN.", "HSE06": 0.15, "DD-r²SCAN": 0.32, "r²SCAN": -0.05}, {"member": "(0/-1)", "note": "Its own record has further notes.", "HSE06": 1.07, "DD-r²SCAN": 1.3, "HISS": 1.38, "r²SCAN": 0.65}]}, {"quantity": "the mean of the two charges' relaxation energies, in eV", "methods_and_checks": ["DFT, in supercells of 120 to 224 sites, with the screened hybrid HSE06, r²SCAN with 1/ε∞ of exact exchange (DD-r²SCAN), the middle-range hybrid HISS and plain r²SCAN. Each has its own band edges and its own curves, along the line between the two charges' minima. A small v is a vacancy. These missed their lab check: 20 in HSE06, mostly in GaN, were too large by 0.17 eV on average (53% of their mean), as an offset and not a factor, though changes within a host were good to 28%."], "members": [{"member": "(+2/+1)", "note": "+2 is never the stable charge. +1 is never the stable charge. Its own record has further notes. HSE06's, DD-r²SCAN's and r²SCAN's rest on an extended curve.", "HSE06": 1.71, "DD-r²SCAN": 1.74, "HISS": 2.04, "r²SCAN": 1.42}, {"member": "(+1/0)", "note": "+1 is never the stable charge. HSE06's, DD-r²SCAN's and HISS's rest on an extended curve.", "HSE06": 0.34, "DD-r²SCAN": 0.34, "HISS": 0.47, "r²SCAN": 0.2}, {"member": "(0/-1)", "note": "Its own record has further notes.", "HSE06": 0.5, "DD-r²SCAN": 0.53, "HISS": 0.6, "r²SCAN": 0.41}], "agreement": {"margin": 0.03, "all methods": {"on_each_member's_sign": {"agree": 3, "disagree": 0}, "on_each_pair's_order": {"agree": 3, "disagree": 0}}, "DD-r²SCAN against HSE06": {"on_each_member's_sign": {"agree": 3, "disagree": 0}, "on_each_pair's_order": {"agree": 3, "disagree": 0}, "mean_difference": 0.02, "mean_absolute_difference_as_percent_of_the_mean_size": 2.4, "mean_absolute_difference_in_changes_between_members_as_percent_of_their_mean_size": 2.2}, "HISS against HSE06": {"on_each_member's_sign": {"agree": 3, "disagree": 0}, "on_each_pair's_order": {"agree": 3, "disagree": 0}, "mean_difference": 0.187, "mean_absolute_difference_as_percent_of_the_mean_size": 22.0, "mean_absolute_difference_in_changes_between_members_as_percent_of_their_mean_size": 16.8}, "r²SCAN against HSE06": {"on_each_member's_sign": {"agree": 3, "disagree": 0}, "on_each_pair's_order": {"agree": 3, "disagree": 0}, "mean_difference": -0.173, "mean_absolute_difference_as_percent_of_the_mean_size": 20.4, "mean_absolute_difference_in_changes_between_members_as_percent_of_their_mean_size": 14.6}}}, {"quantity": "the classical barrier to capturing an electron, in eV, where the level is in the gap and the curves give one under 2.5", "methods_and_checks": ["DFT, in supercells of 120 to 224 sites, with the screened hybrid HSE06, r²SCAN with 1/ε∞ of exact exchange (DD-r²SCAN), the middle-range hybrid HISS and plain r²SCAN. Each has its own band edges and its own curves, along the line between the two charges' minima. A small v is a vacancy. These missed their lab check: half of 16 in HSE06 were 0.12 to 2.3 eV where the measured activation energy is under 0.09, so a high one doesn't show that the real capture is slow."], "members": [{"member": "(+2/+1)", "note": "+2 is never the stable charge. +1 is never the stable charge. Its own record has further notes. HSE06's rests on an extended curve."}, {"member": "(+1/0)", "note": "+1 is never the stable charge. HSE06's is over 2.5."}, {"member": "(0/-1)", "note": "Its own record has further notes."}]}, {"quantity": "the classical barrier to capturing a hole, in eV, where the level is in the gap and the curves give one under 2.5", "methods_and_checks": ["DFT, in supercells of 120 to 224 sites, with the screened hybrid HSE06, r²SCAN with 1/ε∞ of exact exchange (DD-r²SCAN), the middle-range hybrid HISS and plain r²SCAN. Each has its own band edges and its own curves, along the line between the two charges' minima. A small v is a vacancy. These missed their lab check: half of 16 in HSE06 were 0.12 to 2.3 eV where the measured activation energy is under 0.09, so a high one doesn't show that the real capture is slow."], "members": [{"member": "(+2/+1)", "note": "+2 is never the stable charge. +1 is never the stable charge. Its own record has further notes. DD-r²SCAN's rests on an extended curve."}, {"member": "(+1/0)", "note": "+1 is never the stable charge. HSE06's, DD-r²SCAN's and HISS's rest on an extended curve.", "HSE06": 0.02, "DD-r²SCAN": 0.0, "HISS": 0.02}, {"member": "(0/-1)", "note": "Its own record has further notes. DD-r²SCAN's, HISS's and r²SCAN's rest on an extended curve.", "r²SCAN": 0.07}]}]}